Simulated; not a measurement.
{"material": "amorphous SiO₂/largely crystalline HfO₂ with an oxide layer of 75% Ti and 25% Te", "family": "dipole layers between amorphous silica and largely crystalline hafnia", "design": {"dopant": "Ti", "codopant": "Te", "share": 25}, "added_cations_1e14_per_cm2": {"Te": 1.81, "Ti": 5.44}, "method": "Learned potentials made this structure. NEP89 quenched the two films, and PET-MAD relaxed them, and then, with every mass set to 25 u, melted the middle of the stack at 5000 K, held it at 3200 K for 4.5 ps, cooled it to 1400 K in 9 ps and then to 100 K, and relaxed it. r²SCAN at 500 eV (PAW, Γ point, dipole correction) then relaxed it for up to 12 steps, towards 0.12 eV/Å. Atoms tagged 0 stayed where the potentials put them, and those tagged 2 moved as one body. The undoped stacks' and crystalline oxides' values were calculated beforehand in the DFT code, with the same PAW files. A threshold shift is the vacuum step of a blank, which is the same stack with a layer of HfO₂, less this stack's.", "check_against_measurements": "This method missed its check: for six elements, differences between mean shifts were 0.32 V off, where 0.25 was allowed and predicting no change gives 0.44. That supports a large change's direction, and not its size. The other quantities are unchecked. No measured shift was compared for Te. Measured with Ti alone, in other stacks: about +0.25 V for 1 nm of its oxide (Maeng et al., Applied Physics Letters 96, 082905, 2010).", "limits": "There is no silicon channel, gate metal or fixed charge, and the layer was put at the interface by hand. The potentials have no explicit long-range electrostatics. PET-MAD's energies favour large dipoles more than r²SCAN's do, so it probably exaggerates differences between layers. The slab's free faces can set its gap. The melt's height is fixed by an assumed volume for each oxide, which the added thickness mostly repeats.", "note": "This is one small glass. Its step scatters from glass to glass by 0.6 to 1.2 V, depending on the layer, so only the mean of many is a prediction. A state's shares are as the DFT code divides it among the atoms, and another division would give other shares.", "zero_of_the_shifts": "The blank only adds HfO₂ to HfO₂, which should shift nothing, yet its vacuum step lies 0.26 ± 0.05 V from that of the stack with no layer, for an unknown cause. So the zero of these shifts is unsure by about that much, and those from the blank were mostly more negative than the measured ones.", "threshold_shift_of_all_cells_V": {"mean": -0.373, "standard_error": 0.063, "cells": 126, "mean_from_the_stack_with_no_layer": -0.104}, "r2SCAN": {"vacuum_step_hafnia_less_silica_eV": -1.337, "slab_gap_eV": 2.966, "highest_filled_state_shares": {"Si": 0.0, "O": 0.95, "Hf": 0.05, "Ti": 0.0, "Te": 0.0}, "lowest_empty_state_shares": {"Si": 0.0, "O": 0.21, "Hf": 0.01, "Ti": 0.71, "Te": 0.06}, "threshold_shift_V": -0.447, "largest_force_left_eV_per_angstrom": 0.091, "dopants": {"Te": {"effective_coordination_number": 2.97, "oxygen_bond_angstrom": 1.893, "share_of_its_oxygens_on_Si": 0.5, "share_of_its_oxygens_on_Hf": 0.17}, "Ti": {"effective_coordination_number": 4.42, "oxygen_bond_angstrom": 1.883, "share_of_its_oxygens_on_Si": 0.42, "share_of_its_oxygens_on_Hf": 0.58}}, "Si_O_Si_bridges": 39, "oxygens_on_one_Si": 18, "O_O_bonds": 0}, "structure_from_the_learned_potentials": {"cell_angstrom": [10.5, 10.5, 29.0], "elements": "Si Si Si O O Si O Si O O O O O Si O Si O Si O O O Si O O Si O O O O O Si Si Si O Si Si O Si O O O O Si O Si O O O O O Si Si O O O Si Si O O O Si O O Si O O O O O O O O O O Hf O Hf Hf Hf O O Hf O O O O O O Hf Hf O Hf Hf O O Hf Hf O O Hf Hf Hf O O O Hf O Hf O Hf Hf O O O O O Hf O O Hf O O O O O O O O O O Hf O O O O O Hf O O Hf O O O Hf O Ti Ti O O O O Ti O O O O Te O O O Ti O Ti Ti O O O Te", "tags": "011111111000010101011101111100100011001111100111110000000001000010010111211122221121122112212122121221212111221211121122111121211211222121222221111111111111111111111111", "positions_angstrom": [[6.223, 4.49, 6.42], [6.305, 4.528, 9.488], [8.311, 2.448, 10.577], [7.475, 1.685, 15.112], [0.892, 5.134, 16.471], [1.1, 5.701, 10.669], [0.987, 4.891, 9.274], [9.918, 5.713, 15.856], [0.08, 4.978, 11.685], [4.187, 0.811, 5.769], [7.568, 8.087, 5.871], [6.368, 3.982, 7.947], [7.666, 4.291, 5.672], [2.332, 9.838, 12.673], [9.73, 7.758, 7.352], [6.953, 8.808, 13.513], [4.166, 2.169, 7.963], [2.2, 3.016, 13.678], [9.373, 4.705, 7.606], [0.615, 2.921, 13.397], [5.677, 1.769, 12.538], [4.229, 1.418, 11.909], [4.89, 8.663, 6.224], [4.963, 5.341, 12.381], [9.13, 8.618, 15.327], [6.896, 6.029, 9.911], [6.582, 9.059, 10.358], [8.937, 2.256, 12.098], [3.679, 10.112, 8.062], [10.27, 10.38, 7.079], [7.242, 10.206, 9.342], [9.988, 9.17, 8.093], [6.169, 7.696, 6.68], [6.127, 0.39, 8.244], [6.166, 7.531, 9.848], [4.218, 5.724, 10.963], [9.416, 6.224, 5.322], [9.2, 7.764, 5.817], [9.518, 3.097, 9.709], [2.632, 5.668, 11.176], [3.781, 0.047, 12.661], [10.15, 9.592, 11.061], [0.887, 8.776, 10.364], [8.571, 9.499, 8.77], [10.389, 3.931, 8.618], [4.664, 7.193, 10.391], [7.837, 0.954, 10.194], [7.048, 3.429, 10.4], [0.576, 7.198, 10.478], [7.368, 1.285, 17.95], [9.216, 4.729, 5.976], [3.746, 9.859, 6.442], [6.428, 7.874, 8.303], [5.076, 3.48, 5.814], [2.205, 9.547, 5.902], [0.645, 10.102, 5.746], [0.906, 2.618, 6.077], [0.977, 9.071, 8.713], [0.717, 1.18, 5.274], [4.724, 4.604, 9.902], [3.995, 2.358, 6.343], [5.842, 6.102, 6.381], [2.51, 2.918, 5.951], [4.596, 0.791, 8.725], [4.355, 1.101, 10.309], [0.59, 2.769, 7.697], [10.373, 3.712, 5.4], [2.219, 9.092, 11.222], [10.183, 8.895, 5.051], [5.815, 9.587, 14.36], [7.93, 7.877, 14.435], [1.181, 0.434, 12.823], [9.804, 4.639, 22.127], [6.095, 9.256, 18.42], [9.703, 0.211, 12.626], [9.921, 5.13, 14.34], [1.055, 0.504, 22.42], [6.304, 8.412, 23.517], [2.8, 3.166, 23.519], [6.304, 9.886, 22.128], [4.554, 6.032, 20.244], [9.744, 2.158, 19.794], [6.303, 1.914, 21.934], [5.041, 1.698, 15.32], [8.523, 5.205, 16.475], [4.552, 1.869, 23.892], [1.054, 1.874, 23.892], [4.553, 0.716, 20.219], [6.366, 2.08, 19.699], [9.804, 3.168, 23.519], [2.805, 9.889, 22.133], [9.809, 7.432, 19.879], [6.301, 3.164, 23.519], [3.625, 10.068, 15.924], [1.054, 7.122, 23.893], [9.807, 8.416, 23.521], [6.291, 7.489, 19.845], [2.804, 1.916, 21.934], [7.886, 3.332, 19.924], [4.554, 0.502, 22.419], [4.551, 5.75, 22.412], [8.243, 9.935, 18.386], [6.307, 7.162, 21.93], [9.923, 0.747, 18.399], [8.05, 1.869, 23.89], [1.031, 9.949, 18.637], [9.924, 8.752, 18.372], [2.81, 2.156, 19.743], [8.055, 7.119, 23.886], [1.053, 5.755, 22.416], [8.105, 4.879, 18.463], [1.05, 4.316, 23.946], [8.006, 0.766, 20.28], [9.863, 6.07, 18.439], [2.685, 0.774, 18.205], [4.552, 4.31, 23.94], [0.973, 4.772, 18.635], [1.067, 5.997, 20.31], [9.81, 1.918, 21.935], [2.804, 8.414, 23.519], [8.025, 8.539, 19.931], [2.501, 2.378, 15.237], [4.497, 8.57, 20.184], [2.939, 8.77, 18.274], [8.052, 4.312, 23.941], [8.042, 6.043, 20.254], [9.806, 9.889, 22.132], [1.153, 0.761, 20.284], [9.78, 3.579, 18.346], [6.303, 4.636, 22.127], [2.8, 7.344, 19.854], [4.206, 5.004, 16.355], [4.555, 7.117, 23.886], [2.802, 7.166, 21.932], [9.814, 7.168, 21.933], [1.132, 8.521, 20.116], [8.052, 5.751, 22.414], [6.275, 6.124, 18.34], [2.801, 4.638, 22.13], [8.054, 0.5, 22.419], [4.556, 9.559, 23.944], [8.052, 9.561, 23.945], [1.056, 9.564, 23.949], [4.603, 4.887, 18.424], [7.799, 4.832, 12.71], [9.727, 4.07, 12.939], [4.442, 9.879, 18.837], [6.419, 7.552, 12.558], [4.982, 1.308, 17.71], [1.143, 3.264, 20.001], [6.354, 3.628, 17.744], [3.528, 1.278, 16.48], [4.588, 3.295, 19.754], [2.773, 5.928, 18.396], [3.136, 2.538, 12.424], [2.562, 4.533, 14.165], [6.449, 5.813, 13.484], [10.087, 7.349, 15.765], [2.691, 3.398, 17.806], [9.84, 9.59, 14.244], [6.246, 0.883, 14.044], [8.336, 9.409, 16.468], [2.629, 4.332, 16.002], [6.444, 2.111, 16.641], [1.059, 9.719, 16.469], [2.261, 8.748, 13.899], [7.65, 10.138, 12.865], [2.382, 8.611, 15.821]]}, "structure_after_r2SCAN": {"cell_angstrom": [10.5, 10.5, 29.0], "elements": "Si Si Si O O Si O Si O O O O O Si O Si O Si O O O Si O O Si O O O O O Si Si Si O Si Si O Si O O O O Si O Si O O O O O Si Si O O O Si Si O O O Si O O Si O O O O O O O O O O Hf O Hf Hf Hf O O Hf O O O O O O Hf Hf O Hf Hf O O Hf Hf O O Hf Hf Hf O O O Hf O Hf O Hf Hf O O O O O Hf O O Hf O O O O O O O O O O Hf O O O O O Hf O O Hf O O O Hf O Ti Ti O O O O Ti O O O O Te O O O Ti O Ti Ti O O O Te", "tags": "011111111000010101011101111100100011001111100111110000000001000010010111211122221121122112212122121221212111221211121122111121211211222121222221111111111111111111111111", "positions_angstrom": [[6.223, 4.49, 6.42], [6.346, 4.557, 9.48], [8.326, 2.46, 10.564], [7.871, 1.662, 14.924], [1.229, 4.99, 16.349], [1.154, 5.727, 10.652], [0.974, 4.95, 9.24], [10.274, 5.588, 15.747], [0.242, 4.857, 11.673], [4.187, 0.811, 5.769], [7.568, 8.087, 5.871], [6.368, 3.982, 7.947], [7.666, 4.291, 5.672], [2.713, 9.581, 12.613], [9.73, 7.758, 7.352], [7.413, 8.78, 13.286], [4.166, 2.169, 7.963], [2.247, 2.56, 13.626], [9.373, 4.705, 7.606], [0.622, 2.436, 13.302], [5.904, 1.684, 12.402], [4.438, 1.24, 11.887], [4.89, 8.663, 6.224], [5.084, 5.422, 12.398], [9.505, 8.504, 15.18], [6.956, 6.05, 9.891], [6.618, 9.097, 10.353], [8.95, 2.268, 12.078], [3.679, 10.112, 8.062], [10.27, 10.38, 7.079], [7.252, 10.238, 9.321], [9.988, 9.17, 8.093], [6.169, 7.696, 6.68], [6.127, 0.39, 8.244], [6.227, 7.558, 9.86], [4.287, 5.758, 10.98], [9.416, 6.224, 5.322], [9.2, 7.764, 5.817], [9.558, 3.107, 9.729], [2.693, 5.711, 11.147], [4.169, -0.22, 12.551], [10.452, 9.807, 11.111], [0.996, 8.802, 10.367], [8.571, 9.499, 8.77], [10.389, 3.931, 8.618], [4.737, 7.227, 10.43], [7.839, 1.008, 10.116], [7.093, 3.479, 10.406], [0.58, 7.231, 10.566], [7.772, 1.14, 17.771], [9.216, 4.729, 5.976], [3.746, 9.859, 6.442], [6.428, 7.874, 8.303], [5.076, 3.48, 5.814], [2.205, 9.547, 5.902], [0.645, 10.102, 5.746], [0.906, 2.618, 6.077], [0.977, 9.071, 8.713], [0.717, 1.18, 5.274], [4.775, 4.637, 9.919], [3.995, 2.358, 6.343], [5.842, 6.102, 6.381], [2.51, 2.918, 5.951], [4.596, 0.791, 8.725], [4.411, 1.048, 10.289], [0.59, 2.769, 7.697], [10.373, 3.712, 5.4], [2.417, 8.972, 11.131], [10.183, 8.895, 5.051], [6.296, 9.534, 14.183], [8.398, 7.808, 14.149], [1.676, 0.245, 12.97], [10.2, 4.478, 21.938], [6.502, 9.069, 18.26], [10.172, 0.4, 12.756], [10.256, 4.892, 14.27], [1.451, 0.343, 22.231], [6.7, 8.251, 23.328], [3.196, 3.005, 23.33], [6.7, 9.725, 21.939], [4.946, 5.86, 20.048], [10.114, 2.003, 19.61], [6.699, 1.753, 21.745], [5.406, 1.526, 15.126], [8.851, 5.126, 16.331], [4.948, 1.708, 23.703], [1.45, 1.713, 23.703], [4.945, 0.562, 20.03], [6.742, 1.915, 19.518], [10.199, 3.007, 23.33], [3.201, 9.728, 21.945], [10.213, 7.29, 19.695], [6.696, 3.003, 23.33], [4.124, 9.715, 15.729], [1.45, 6.961, 23.704], [10.203, 8.256, 23.332], [6.684, 7.319, 19.66], [3.2, 1.755, 21.745], [8.246, 3.173, 19.737], [4.949, 0.341, 22.23], [4.947, 5.59, 22.224], [8.633, 9.776, 18.232], [6.703, 7.001, 21.741], [10.32, 0.594, 18.217], [8.445, 1.708, 23.702], [1.435, 9.798, 18.441], [10.321, 8.613, 18.186], [3.162, 1.997, 19.547], [8.45, 6.958, 23.697], [1.449, 5.594, 22.228], [8.472, 4.732, 18.298], [1.446, 4.155, 23.757], [8.398, 0.607, 20.092], [10.241, 5.929, 18.259], [3.082, 0.628, 17.972], [4.948, 4.149, 23.751], [1.35, 4.613, 18.495], [1.464, 5.857, 20.13], [10.206, 1.757, 21.747], [3.2, 8.254, 23.33], [8.425, 8.376, 19.761], [2.72, 2.012, 15.171], [4.904, 8.409, 20.032], [3.369, 8.6, 18.095], [8.448, 4.151, 23.753], [8.417, 5.888, 20.061], [10.202, 9.728, 21.944], [1.569, 0.596, 20.082], [10.15, 3.435, 18.182], [6.699, 4.475, 21.938], [3.204, 7.186, 19.675], [4.481, 4.714, 16.116], [4.951, 6.956, 23.697], [3.198, 7.005, 21.743], [10.21, 7.007, 21.744], [1.541, 8.375, 19.915], [8.448, 5.59, 22.226], [6.631, 5.96, 18.139], [3.196, 4.477, 21.942], [8.449, 0.34, 22.23], [4.952, 9.398, 23.755], [8.448, 9.4, 23.756], [1.452, 9.403, 23.76], [4.958, 4.723, 18.209], [7.988, 4.827, 12.701], [9.825, 3.95, 12.867], [4.861, 9.705, 18.676], [6.777, 7.523, 12.38], [5.392, 1.054, 17.494], [1.495, 3.107, 19.87], [6.709, 3.459, 17.543], [3.959, 0.937, 16.227], [4.957, 3.121, 19.513], [3.16, 5.798, 18.204], [3.288, 2.266, 12.406], [2.534, 4.12, 14.046], [6.644, 5.867, 13.406], [10.469, 7.215, 15.559], [2.952, 3.276, 17.706], [10.194, 9.639, 14.263], [6.698, 0.817, 13.81], [8.629, 9.161, 16.342], [2.882, 4.041, 15.848], [6.813, 1.943, 16.468], [1.536, 9.502, 16.29], [2.682, 8.416, 13.768], [8.101, 10.146, 12.706], [2.812, 8.324, 15.698]]}, "run_times": ["melt and quench of 2 cells with the learned potential PET-MAD, 64 runs (168 atoms): 2,744 to 5,994 s each on 4 vCPUs (AMD EPYC, Intel Xeon).", "r²SCAN relaxation, 128 runs (168 atoms): 97 to 1,153 s each on 16 vCPUs (AMD EPYC, Intel Xeon).", "HSE06 single point, 4 runs (168 atoms): 422 to 689 s each on 16 vCPUs (AMD EPYC, Intel Xeon)."]}